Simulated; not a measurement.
{"formula": "Ce2UN4", "space_group": "Pbam", "property": "relaxed structure and formation energy", "method": {"name": "r²SCAN", "program": "dft", "known_error": "On compounds of Pa to Cm in our tests, with or without rVV10, it missed over 50 measured formation enthalpies by 0.07 to 0.08 eV per atom and 147 volumes by 2.2% on average. Its competing phases and elements may have used any of our builds. Put on one zero, their energies agreed within 0.13 meV per atom in nine of ten, but about one magnetic run in fifty ended in another state."}, "notes": ["A learned potential took the relaxation's first steps, and DFT finished it. No distortion of lower symmetry was looked for, except any that an order of spins or orbitals brings, so the crystal may be unstable against one.", "The values with spin–orbit coupling rest on a further run, with no atom moved and the spins started along c. All the others leave it out. With Pa to Cm we haven't tested the coupling's effect on the formation energy against measurement, and it can differ much between functionals and between programs.", "The hull is built from a list of measured and predicted phases of these elements, in the same method. Most of those were relaxed by a learned potential and then loosely by DFT, which in a few left the potential's cell as it was.", "In our tests the cohesive energies of Th to Cm missed by up to 1 eV per atom.", "The states at the Fermi level are averaged over about 0.1 eV.", "A label such as N1 counts that element's sites, in the structure's order.", "The formation energy is relative to fcc Ce, α-U and N₂ molecules.", "Our list of phases has no other structure of this formula, so none was compared.", "r²SCAN leaves the 4f electron of trivalent Ce at the Fermi level, which can make an insulator a metal. A partly filled 4f shell has several states in r²SCAN, and a calculation can end in one that is up to 0.1 eV per atom above the lowest.", "A partly filled 5f shell has several states in r²SCAN, and a calculation can end in one that is up to 0.1 eV per atom above the lowest, with another gap and another ranking of the magnetic orders. In our tests, r²SCAN's volumes for metals with moments on uranium ran from 4% too small to 7% too large. In our tests against measurement, r²SCAN bound U₂N₃ too strongly, by 0.12 to 0.15 eV per atom, though it had UN's formation energy right.", "The moments on uranium are the spins alone, without the orbital moment, which opposes the spin and is usually as large or larger. The real moments on uranium, and their order, may be quite different, and in many such metals they vanish.", "Uranium has no stable isotope, so this crystal is radioactive.", "DFT can miss strong correlation in the 5f bands of uranium, so the real states at the Fermi level may be quite different.", "r²SCAN can give a metal moments that are too large, or that the real one lacks, and can choose the wrong order.", "The moment on Ce is the spin alone, without the orbital moment, which opposes the spin and is usually larger."], "structure": {"cell": {"a": 5.94, "b": 10.166, "c": 3.576}, "sites": [["Ce", "4g", 0.0594, 0.3243, 0], ["U", "2b", 0, 0, 0.5], ["N", "4g", 0.2313, 0.042, 0], ["N", "4h", 0.1485, 0.8123, 0.5]], "relaxed_in": "r²SCAN", "before_relaxation": {"source": "a calculated one from the Alexandria database", "space_group": "Pbam", "cell": {"a": 5.935, "b": 10.125, "c": 3.566}, "sites": [["Ce", "4g", 0.0561, 0.3243, 0], ["U", "2b", 0, 0, 0.5], ["N", "4g", 0.2315, 0.0414, 0], ["N", "4h", 0.1463, 0.8096, 0.5]]}}, "values": {"formation_energy_eV_per_atom": -1.713, "energy_above_hull_meV_per_atom": 0, "cohesive_energy_eV_per_atom": 6.37, "band_gap_eV": 0.0, "states_at_fermi_level_per_eV_per_atom": 0.83, "unenhanced_sommerfeld_coefficient_mJ_per_K2_per_mol_of_atoms": 1.96, "density_g_per_cm3": 8.83, "volume_Å3_per_atom": 15.43, "magnetic_order": "ferromagnetic", "kind_of_order_is_decided_in_this_method": true, "net_moment_μB_per_formula_unit": 2.0, "formation_energy_with_spin_orbit_eV_per_atom": -1.743, "band_gap_with_spin_orbit_eV": 0.0, "states_at_fermi_level_with_spin_orbit_per_eV_per_atom": 0.88, "dimensions_of_bonding": 3, "is_polar": false, "nearest_neighbours_Å": {"U–N": 2.1, "Ce–N": 2.38}, "neighbours": {"Ce": "7 N (6 at 2.38 to 2.58 and 1 at 3.05 Å), 5 Ce (2 at 3.33, 2 at 3.58 and 1 at 3.64 Å) and 4 U (2 at 3.64 and 2 at 3.77 Å)", "U": "6 N (2 at 2.10 and 4 at 2.29 Å), 2 U at 3.58 Å and 8 Ce (4 at 3.64 and 4 at 3.77 Å) [UN₆ octahedron, angles 78 to 102°]", "N1": "2 U at 2.29 Å and 3 Ce (1 at 2.38, 1 at 2.54 and 1 at 3.05 Å)", "N2": "1 U at 2.10 Å and 4 Ce (2 at 2.49 and 2 at 2.58 Å)"}, "lowest_mixture_of_other_formulas": [{"formula": "CeN", "space_group": "Fm-3m", "share_of_atoms": 0.4, "formation_energy_eV_per_atom": -1.7, "structure_is_from": "the Materials Project"}, {"formula": "U4N7", "space_group": "I4cm", "share_of_atoms": 0.314, "formation_energy_eV_per_atom": -1.659, "structure_is_from": "the Materials Project"}, {"formula": "Ce3UN6", "space_group": "R-3", "share_of_atoms": 0.286, "formation_energy_eV_per_atom": -1.613, "structure_is_from": "Alexandria"}], "energy_above_that_mixture_meV_per_atom": -51}, "notes_on_the_results": {"notes": ["Through its 7 N, Ce shares faces with 2 Ce, edges with 3 Ce and 4 U, and corners with 6 Ce and 2 U. Through its 6 N, U shares edges with 8 Ce and 2 U, and corners with 4 Ce.", "The relaxed crystal is itself among the listed phases, one from Alexandria."]}, "run_times": {"relaxation_and_ground_state": ["The learned potential PET-OMat, first guess at the structure, which DFT may not use (14 atoms): 7 s on 4 vCPUs (AMD EPYC).", "r²SCAN single point, 6 runs (14 atoms): from 17 s (150 k-points, light settings) to 34 s (150 k-points, spin-polarised, light settings) on 4 vCPUs (Intel Xeon), summing to 2.8 min.", "r²SCAN single point, 19 runs (spin-polarised): from 14 s (28 atoms, 72 k-points, light settings) to 1.8 min (28 atoms, 240 k-points) on 16 vCPUs, summing to 14 min.", "r²SCAN relaxation, 3 runs (spin-polarised): from 3.1 min (14 atoms, 180 k-points, 8 steps) to 20 min (28 atoms, 96 k-points, 15 steps) on 16 vCPUs, summing to 39 min.", "r²SCAN single point with band energies, 3 runs (14 atoms, 480 k-points, spin-polarised): from 35 s (bands at 17 k-points) to 66 s (bands at 28 k-points) on 16 vCPUs (Intel Xeon), summing to 2.4 min.", "r²SCAN single point with density of states (14 atoms, 120 k-points, 960-point k-mesh for the density of states, spin-polarised): 27 s on 16 vCPUs (Intel Xeon).", "r²SCAN+SOC single point with density of states (14 atoms, 120 k-points, 960-point k-mesh for the density of states): 64 s on 16 vCPUs (AMD EPYC).", "Together these used 15 vCPU-hours."]}}